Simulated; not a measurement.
{"formula": "Cu2CdGeSe4", "space_group": "I-42m", "property": "point defect", "of": {"defect": "interstitial H"}, "method": {"name": "r²SCAN supercell at one k-point, searched from several starting structures in PBEsol, corrected for its size, and set against HSE06's band edges", "program": "VASP 6.6.1, with our DFT code for the band edges and the permittivity, and pydefect 0.10.1 for the correction", "known_error": "Hydrogen's levels were 0.07 eV from measured ones on average in eight semiconductors; formation energies were 0.5 eV off for Schottky and Frenkel pairs, nearly all in halides, and a like calculation of neutral oxygen vacancies was 0.8 eV off."}, "notes": ["H₂ is taken as no richer than at 1000 K and 1 bar, and all else is at 0 K.", "The remaining notes are on the crystal's structure and ground state.", "r²SCAN puts Cu's and Ag's filled d levels too high, so such a compound's gap is typically 0.6 to 1.1 eV too narrow, and can close."], "caution": "Some of these results are doubtful; see the notes after them.", "structure": {"cell": {"a": 5.773, "c": 11.081}, "sites": [["Cu", "4d", 0, 0.5, 0.25], ["Cd", "2a", 0, 0, 0], ["Ge", "2b", 0, 0, 0.5], ["Se", "8i", 0.2307, 0.2307, 0.3648]], "relaxed_in": "r²SCAN", "starting_structure": "a calculated one from the Materials Project"}, "values": {"host_band_gap_eV": 0.85, "stable_charges": [1, 0], "transition_levels": [{"charges": "+1/0", "above_valence_band_eV": 0.84, "below_conduction_band_eV": 0.01, "kind": "shallow donor"}], "formation_energy_with_fermi_level_at_valence_band_top_eV": {"+1": 1.09, "0": 1.93, "-1": 3.23}, "formation_energy_with_fermi_level_in_mid_gap_eV": 1.51, "growth_for_these_energies": {"favours_the_defect": "most", "chemical_potentials_from_elements_at_0_K_eV": {"H": -0.71}, "in_equilibrium_with": ["H₂ gas at 1000 K and 1 bar"]}}, "ground_state": {"method": "r²SCAN", "program": "our DFT code", "energy_above_hull_meV_per_atom": 3, "magnetic_order": "none"}, "notes_on_the_results": {"notes": ["Charges from +1 to −1 were calculated, in a supercell of 48 atoms whose images lie 10.7 Å apart. There, at one mean-value k-point, away from Γ, VASP relaxed eleven defect structures with PBEsol, and then, with r²SCAN, the best at each charge that the defect held. A relaxation stops, often at its first step in the second functional, once it is predicted to gain under 4 meV more in the first or 8 meV in the second, and that gain is counted. One that runs out of steps may have up to 50 meV left. The size correction (after Kumagai and Oba) uses a static permittivity of 13.2 to 13.5 by axis, from our DFT code's perturbation theory with r²SCAN. That functional gives this crystal a direct gap of only 0.16 eV, so the permittivity is a rough one, from a coarse k-mesh that avoids the points of high symmetry.", "Aligned by the mean electrostatic potential, HSE06's valence-band top lies 0.52 eV below r²SCAN's, and its conduction-band bottom 0.16 eV above r²SCAN's, whose gap is 0.16 eV with the supercell's settings. Unless it is said below, a deep level stays put while those edges move, so its depth changes by that edge's shift.", "The level (+1/0) is shallow: no deeper state of its electron was found by a search that began in PBEsol, and a hydrogen-like model with a calculated band mass of 0.082 free-electron masses binds it by under 0.01 eV. No negative state was found to be stable in the gap (though the crossing (+1/−1) lies only 0.22 eV inside the conduction band).", "At a charge of +1, it has 1 Se at 1.55 Å and 1 Cu at 1.83 Å.", "At a charge of −1 it or the atoms near it can rearrange, but the best such structure that was found misses being stable by 0.45 eV where it comes nearest: it has 1 Se at 1.65 Å and 1 Ge at 1.72 Å, and one Se atom has moved 0.8 Å away from it.", "Only its likeliest places were calculated, so a lower one may have been missed. With so narrow a gap in r²SCAN the bands are far from parabolic, so the band mass is rough, and so is a shallow level's depth. Only the nearest neighbours are listed, so longer bonds may be left out.", "The remaining notes are on the crystal's structure and ground state.", "An estimate puts this formula's other structure higher. It rests on a stored DFT result in our DFT code's r²SCAN+rVV10, shifted by a fit to the scale of our DFT code's r²SCAN. Only the shift depends on a structure that a learned potential relaxed."]}, "run_times": {"this_property": ["Our DFT code, r²SCAN single point (8 atoms, 75 k-points): 8 s on 4 vCPUs (AMD EPYC).", "Our DFT code, HSE06 single point with band energies, 2 runs (8 atoms, 75 k-points): 41 s (bands at 1 k-point) and 57 s (bands at 3 k-points) on 16 vCPUs (AMD EPYC).", "Our DFT code, HSE06 single point (8 atoms, 75 k-points): 34 s on 16 vCPUs (AMD EPYC).", "Our DFT code, r²SCAN single point with band energies (8 atoms, 5×5×5 k-mesh, bands at 4 k-points): 15 s on 4 vCPUs (AMD EPYC).", "Our DFT code, r²SCAN DFPT permittivity and Born charges with their ground state (8 atoms, 75 k-points): 18 min on 4 vCPUs (AMD EPYC).", "Our DFT code, r²SCAN DFPT Γ-point phonons with their ground state (8 atoms, 75 k-points): 13 min on 16 vCPUs (AMD EPYC).", "pydefect, finite-size charge corrections, 11 runs: 2 to 3 s each on 4 vCPUs, summing to 23 s.", "Its runs, timed or not, include those on the perfect crystal, and any on an element, but not those behind its hull of competing phases."]}}